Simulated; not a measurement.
{"formula": "YCo12B6", "space_group": "R-3m", "property": "magnetic ground state among collinear orders", "method": {"name": "r²SCAN", "program": "dft", "known_error": "On metals of V to Ni other than oxides and halides in our tests, it told rightly whether a magnet has a net moment or is an antiferromagnet in 82 of 96, made strong magnets' net moments 14% too large on average, and gave moments to 13 of 22 that have no magnetic order. Its competing phases and elements may have used one too. Put on one zero, their energies agreed within 0.13 meV per atom in nine of ten, but about one magnetic run in fifty ended in another state."}, "notes": ["The moments are spins alone, and a site's is that within a sphere whose radius is about 0.4 of its atom's shortest bond.", "A label such as Co1 counts that element's sites, in the structure's order.", "Moments that are too large can reverse the polarisation's sign, as they do in iron.", "r²SCAN puts the magnetic metals Cr, Fe and Co too low in energy beside many of their compounds, so one that has been made can seem unstable, most of all where that element is among its competing phases.", "In our tests r²SCAN made most magnetic metals' net moments too large, a few by over half. A weak moment can be several times too large, and even a large one may not be real."], "caution": "Some of these results are doubtful; see the notes after them.", "values": {"magnetic_order": "ferromagnetic", "kind_of_order_is_decided_in_this_method": true, "net_moment_μB_per_formula_unit": 9.6, "magnetisation_T": 0.6, "site_moments_μB": {"Y": -0.1, "Co1": 0.46, "Co2": 1.35, "B": -0.06}, "spin_polarisation_at_fermi_level_percent": -29, "list_of_orders": [{"order": "parallel spins", "energy_meV_per_magnetic_atom": 0}, {"order": "spins opposed in none of the Co2–Co2 pairs at 2.45 Å, 1/6 of the Co1–Co2 pairs at 2.46 Å and 1/6 of the Co2–Co2 pairs at 2.51 Å", "energy_meV_per_magnetic_atom": 7.5}, {"order": "spins opposed in none of the Co2–Co2 pairs at 2.45 Å, 1/4 of the Co1–Co2 pairs at 2.46 Å and 1/3 of the Co2–Co2 pairs at 2.51 Å (0.4 to 1.4 μB on only 5/6 of the Co)", "energy_meV_per_magnetic_atom": 21}, {"order": "spins opposed in all of the Co2–Co2 pairs at 2.45 Å and none at 2.51 Å (1.4 μB on only half of the Co)", "energy_meV_per_magnetic_atom": 80}]}, "measured": ["The measured magnetic order is ferromagnetic (quoted by Vallet-Simond et al., Journal of Applied Physics, 2024).", "The measured net moment is 5.28 μB per formula unit (quoted by Vallet-Simond et al., Journal of Applied Physics, 2024).", "A real order can be non-collinear, or repeat over a longer distance than any of the few arrangements that are calculated.", "A measured moment includes the orbital part, which a calculation without spin–orbit coupling leaves out.", "Measured: saturation moment per atom 0.342 μB (SrNi12B6 type, 4.2 K).", "Measured: saturation moment per atom 0.289 μB (SrNi12B6 type, 77 K).", "Measured: saturation moment per atom 0.278 μB (SrNi12B6 type, polycrystal, average moment per Co)."], "structure": {"cell": {"a": 9.342, "c": 7.358}, "sites": [["Y", "3a", 0, 0, 0], ["Co", "18g", 0.3674, 0, 0.5], ["Co", "18h", 0.0907, 0.9093, 0.3671], ["B", "18h", 0.1493, 0.8507, 0.6199]], "relaxed_in": "r²SCAN", "starting_structure": "a calculated one from the Materials Project"}, "ground_state": {"method": "r²SCAN", "program": "dft", "energy_above_hull_meV_per_atom": 22}, "notes_on_the_results": {"notes": ["By their coarse meshes of k-points, the list's energies can be several meV off.", "The polarisation is averaged over about 0.1 eV, and is negative since it favours the minority spin.", "This is the lowest state found from 13 collinear starts. The list's distances and energies, per magnetic atom, are from rougher runs with fewer k-points, on the structure relaxed from parallel spins. With the two compared states relaxed and with the full k-points, the best other state lies 4.9 meV per magnetic atom higher. The list leaves out further states, from +57 up. The atoms that count as magnetic here are half of the Co."]}}